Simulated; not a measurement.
{"formula": "Fe2OF3", "space_group": "Cmcm", "property": "orbital make-up of the electronic states", "method": {"name": "r²SCAN+U (U = 2.5 eV on Fe), with Löwdin's projections of the states", "program": "our DFT code", "known_error": "In our tests on eleven compounds of Cr to Ni, VASP's U, which acts on other orbitals than our DFT code's, gave the d states 1 to 9 points more of the valence edge, in one made the lowest empty state another band's, and moved the d states' centre up by up to 0.4 eV and the anion's p down by up to 0.6 in the five where those were compared, while another choice of orbitals often changes a share by 10 to 60% of itself."}, "notes": ["Our DFT code projects the states on free atoms' orbitals, made orthogonal by Löwdin's method, and our own script averages over energy, so counts and shares are approximate.", "A shell's centre is the mean energy of the middle 80% of its filled states, over all its element's atoms, and its marks are the means around their 10% and 90% points. Its count includes its share of the bonds, so a formally empty shell has one too.", "What a shell has below the lowest energy that is counted, as in the 2s bands of N, O and F, is left out, so its count can be short.", "Energies are from the valence-band top, and states are counted down to −12 eV. A shell may have gaps between its marks, so its centre is a mean and needn't be a level. Weight in a distant band can pull a mark far out, and the centre too.", "The U lowers the filled states of the shell that it acts on and raises the empty ones, so these figures depend on its size.", "The shares of the highest filled and the lowest empty state are means over any states that are degenerate with them. Those within 0.3 eV can differ, since a flatter band nearby can outweigh that state.", "The rest of the states lies in shells that aren't named, such as most elements' outer s, or in no orbital, as between the atoms. Most metals' empty p shells aren't projected on, so their neighbours' counts and shares take in part of that weight.", "The remaining notes are on the crystal's structure and ground state.", "In our tests on five chlorides and bromides, the gap in r²SCAN with a U was up to 1.5 eV too narrow. We have tested no fluoride, whose gap may be several eV too narrow.", "r²SCAN+U can choose the wrong magnetic order, or give one to a crystal that really has none."], "caution": "The crystal's structure or ground state is in some doubt; see the notes after the results.", "values": {"filled_shells": {"Fe 3d": {"electrons_per_atom": 5.9, "centre_eV": -5.34, "lower_mark_eV": -8.7, "upper_mark_eV": -1.4}, "O 2p": {"electrons_per_atom": 5.2, "centre_eV": -3.72, "lower_mark_eV": -7.0, "upper_mark_eV": -2.0}, "F 2p": {"electrons_per_atom": 5.7, "centre_eV": -5.89, "lower_mark_eV": -7.7, "upper_mark_eV": -4.0}}, "shares_within_0.3_eV_of_the_valence_band_top_percent": {"Fe 3d": 96, "F 2p": 4}, "shares_within_0.3_eV_of_the_conduction_band_bottom_percent": {"Fe 3d": 94, "F 2p": 4, "O 2p": 1, "the rest": 1}, "shares_of_the_highest_filled_state_percent": {"Fe 3d": 98, "F 2p": 2}, "shares_of_the_lowest_empty_state_percent": {"Fe 3d": 97, "F 2p": 3}, "other_spins_edge_below_the_valence_band_top_eV": 1.34, "other_spins_edge_above_the_conduction_band_bottom_eV": 2.55, "top_and_bottom_have_opposite_spins": true}, "structure": {"cell": {"a": 6.867, "b": 6.581, "c": 6.146}, "sites": [["Fe", "4a", 0, 0, 0], ["Fe", "4c", 0, 0.4639, 0.25], ["O", "4c", 0, 0.174, 0.25], ["F", "4c", 0, 0.7845, 0.25], ["F", "8e", 0.2913, 0, 0]], "relaxed_in": "r²SCAN+U (U = 2.5 eV on Fe)", "starting_structure": "a calculated one from the Materials Project"}, "ground_state": {"method": "r²SCAN+U", "program": "our DFT code", "energy_above_hull_meV_per_atom": 46, "magnetic_order": "ferrimagnetic"}, "notes_on_the_results": {"notes": ["The remaining notes are on the crystal's structure and ground state.", "Another structure of this formula, one from the Materials Project in space group Amm2, lies 17 meV per atom below the crystal.", "The electrons with a U may settle in several states, and this is the lowest that a search found in this cell."]}, "run_times": {"this_property": ["Our DFT code, r²SCAN+U single point with density of states (12 atoms, 180 k-points, 1,296-point k-mesh for the density of states, spin-polarised): 44 s on 16 vCPUs (Intel Xeon)."]}}